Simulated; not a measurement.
{"formula": "ScNiBi", "space_group": "F-43m", "property": "self-trapping of a carrier as a small polaron", "of": {"carrier": "electron"}, "method": {"name": "r²SCAN supercell at one k-point, searched from several distortions in PBEsol, with the carrier's self-interaction avoided by taking its energy from an orbital of the distorted, neutral cell and its forces from a run with a twentieth of it", "program": "VASP 6.6.1, with our DFT code for the permittivities", "known_error": "In 34 cases in oxides and halides, of which only three were free holes, it agreed with measurement on whether a carrier traps itself."}, "notes": ["A starting distortion around a single atom was calculated for Ni and Sc, and for no other element. The ions of Ni are kept low-spin, and the method hasn't been tested on them.", "The values leave out spin–orbit coupling.", "The remaining notes are on the crystal's structure and ground state.", "Without spin–orbit coupling, the gap in r²SCAN of a compound of Pb, Bi or Po can be far wider than the real one, as it is in PbTe and Bi₂Te₃."], "structure": {"cell": {"a": 6.21}, "sites": [["Sc", "4a", 0, 0, 0], ["Ni", "4c", 0.25, 0.25, 0.25], ["Bi", "4b", 0.5, 0.5, 0.5]], "relaxed_in": "r²SCAN", "starting_structure": "a calculated one from the Materials Project"}, "values": {"trapping_energy_eV": 0.0}, "ground_state": {"method": "r²SCAN", "program": "our DFT code", "energy_above_hull_meV_per_atom": 0, "magnetic_order": "none"}, "notes_on_the_results": {"notes": ["The supercell has 48 atoms, and its images lie 10.8 Å apart. In that cell, at one mean-value k-point, away from Γ, VASP relaxed two starting distortions with PBEsol, in which none bound the electron, and then the likeliest of them with r²SCAN. In r²SCAN, at that k-point, the undistorted cell's lowest empty orbital is 54% on Ni, 35% on Sc and 11% on Bi, counting only what lies within spheres about the atoms, which would miss much of it if it is s-like.", "No self-trapped electron was found. From the likeliest starting structure it spread too far to count as localised in both functionals, even when the forces that it exerts on the atoms were artificially increased. So the trapping energy is given as 0. A large polaron, wider than the cell, isn't ruled out."]}, "run_times": {"this_property": ["Our DFT code, r²SCAN single point (3 atoms, 6×6×6 k-mesh): 5 s on 4 vCPUs (AMD EPYC).", "Our DFT code, r²SCAN DFPT Γ-point phonons, permittivity and Born charges with their ground state (3 atoms, 7×7×7 k-mesh, further k-points of its own for the field's response): 20 s on 4 vCPUs (AMD EPYC)."]}}